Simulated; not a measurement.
{"formula": "Ce4CO3", "space_group": "R-3m", "property": "plasma frequency and Fermi velocity", "method": {"name": "r²SCAN", "program": "The DFT code and BoltzTraP2 26.3.1", "known_error": "In our tests on 28 metals, its plasma frequencies missed the measured ones by 13% in the median and were mostly too high, most of all in the magnets Fe and FeSn, at 1.7 and 2.6 times the measured."}, "notes": ["BoltzTraP2 interpolated the bands from 13969 irreducible k-points. The sums over the Fermi surface are at 300 K, without spin–orbit coupling, averaged over magnetic domains. The plasma frequency is Drude's, unscreened. All electrons are taken to have one mean free path λ, which isn't calculated. Correlations that make electrons heavier are left out.", "These are the figures of the magnetic order that is given, and can change much with that order.", "Where Ce's 4f states lie at the Fermi level, their correlation can make the real velocity and plasma frequency far lower.", "The remaining notes are on the crystal's structure and ground state.", "r²SCAN leaves the 4f electron of trivalent Ce at the Fermi level, which can make an insulator a metal. A partly filled 4f shell has several states in r²SCAN, and a calculation can end in one that is up to 0.1 eV per atom above the lowest.", "Without a U, r²SCAN can turn an insulating oxide or halide with moments into a metal.", "r²SCAN can give a metal moments that are too large, or that the real one lacks, and can choose the wrong order."], "values": {"plasma_frequency_eV": 2.62, "rms_fermi_velocity_1e5_m_per_s": 2.72, "resistivity_times_mean_free_path_1e-16_ohm_m2": 22.0, "lowest_plasma_frequency_eV": 2.56, "highest_plasma_frequency_eV": 2.65, "resistivity_times_mean_free_path_along_best_axis_1e-16_ohm_m2": 21.0, "resistivity_times_mean_free_path_along_worst_axis_1e-16_ohm_m2": 24.3}, "structure": {"cell": {"a": 3.602, "c": 34.914}, "sites": [["Ce", "6c", 0, 0, 0.1255], ["Ce", "6c", 0, 0, 0.375], ["C", "3a", 0, 0, 0], ["O", "3b", 0, 0, 0.5], ["O", "6c", 0, 0, 0.2467]], "relaxed_in": "r²SCAN", "starting_structure": "a calculated one from the Alexandria database"}, "ground_state": {"method": "r²SCAN", "program": "dft", "energy_above_hull_meV_per_atom": 37, "magnetic_order": "antiferromagnetic"}, "notes_on_the_results": {"notes": ["The plasma frequency is 2.65 eV in the ab plane and 2.56 along c, with a root mean square of 2.62. On their own k-mesh, these sums have 0.58 states per eV and atom at the Fermi level.", "The resistivity times λ is 21.0 × 10⁻¹⁶ Ω m² in the ab plane and 24.3 along c, with a harmonic mean of 22.0."]}, "run_times": {"this_property": ["r²SCAN single point with band energies, 36 runs (16 atoms, 392 k-points, spin-polarised): from 67 s (bands at 241 k-points) to 3.1 min (bands at 609 k-points) on 16 vCPUs (Intel Xeon), summing to 70 min.", "BoltzTraP2, band interpolation and Boltzmann transport, 4 runs (16 atoms, 22 bands): from 6 s (241 irreducible k-points) to 32 s (1,825 irreducible k-points) on 4 vCPUs (AMD EPYC), summing to 56 s.", "BoltzTraP2, band interpolation and Boltzmann transport, 2 runs (16 atoms, 22 bands): 1.9 min (5,264 irreducible k-points) and 11 min (13,969 irreducible k-points) on 32 vCPUs (AMD EPYC).", "Together these used 26 vCPU-hours."]}}